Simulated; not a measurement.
{"formula": "ZnGa2O4", "space_group": "Imma", "property": "infrared spectrum", "method": {"name": "r²SCAN, from the harmonic vibrations at Γ and the Born charges", "program": "dft", "known_error": "In our tests of r²SCAN on 200 measured infrared and Raman lines of 41 crystals, half of the frequencies were within 1.6% and nine in ten within 7%, soft ones worst, but no intensity was compared with a measurement."}, "notes": ["By symmetry, the optical modes are 5Ag + 2B1g + 4B2g + 4B3g, seen in Raman spectra alone; 8B1u + 6B2u + 6B3u, seen in infrared spectra alone; and 4Au, seen in neither.", "Only a few kinds of bond are examined in naming a mode's motion, so it may also stretch others.", "The lines are at their harmonic, transverse frequencies. Stability away from Γ wasn't calculated. Intensities are areas, averaged over directions and for a mole of the formula as it's written. A relative one has the largest as 100, and is null where symmetry forbids the line. Brackets give the direction of the field that is absorbed. Only the main shares of the kinetic energy are given.", "The remaining notes are on the crystal's structure and ground state.", "The gap of an oxide of Zn, Cd, In or tetravalent Sn in r²SCAN is often half the real one."], "caution": "Some of these results are doubtful; see the notes after them.", "structure": {"cell": {"a": 5.811, "b": 5.934, "c": 8.328}, "sites": [["Zn", "4c", 0.25, 0.25, 0.25], ["Ga", "4a", 0, 0, 0], ["Ga", "4e", 0, 0.25, 0.6347], ["O", "8h", 0, 0.005, 0.2354], ["O", "8i", 0.2352, 0.25, 0.9979]], "relaxed_in": "r²SCAN", "starting_structure": "a guess, made by putting other elements into another crystal's structure, and relaxing or resizing it with learned potentials"}, "values": {"infrared_active_lines": 20, "strongest_line_cm-1": 335, "its_intensity_km_per_mol": 758, "total_intensity_km_per_mol": 4506, "highest_polar_longitudinal_frequency_cm-1": 722, "lines": [{"frequency_cm-1": 103, "symmetry": "B3u (∥ a)", "relative_intensity": 0, "raman_active": false, "kinetic_energy": "Zn 78%, Ga 18%"}, {"frequency_cm-1": 121, "symmetry": "Au", "relative_intensity": null, "raman_active": false, "kinetic_energy": "Zn 50%, Ga 44%"}, {"frequency_cm-1": 136, "symmetry": "B2u (∥ b)", "relative_intensity": 0, "raman_active": false, "kinetic_energy": "Ga 62%, Zn 31%"}, {"frequency_cm-1": 172, "symmetry": "B3u (∥ a)", "relative_intensity": 2, "raman_active": false, "kinetic_energy": "Zn 55%, Ga 35%"}, {"frequency_cm-1": 177, "symmetry": "B1u (∥ c)", "relative_intensity": 1, "raman_active": false, "kinetic_energy": "Ga 49%, Zn 41%"}, {"frequency_cm-1": 182, "symmetry": "B2u (∥ b)", "relative_intensity": 0, "raman_active": false, "kinetic_energy": "Ga 91%"}, {"frequency_cm-1": 184, "symmetry": "B1u (∥ c)", "relative_intensity": 1, "raman_active": false, "kinetic_energy": "Zn 67%, Ga 31%"}, {"frequency_cm-1": 195, "symmetry": "Au", "relative_intensity": null, "raman_active": false, "kinetic_energy": "Ga 54%, Zn 45%"}, {"frequency_cm-1": 201, "symmetry": "B3g", "relative_intensity": null, "raman_active": true, "kinetic_energy": "Ga 82%, O 18%"}, {"frequency_cm-1": 206, "symmetry": "Ag", "relative_intensity": null, "raman_active": true, "kinetic_energy": "Ga 81%, O 19%"}, {"frequency_cm-1": 207, "symmetry": "B2g", "relative_intensity": null, "raman_active": true, "kinetic_energy": "Ga 84%, O 16%"}, {"frequency_cm-1": 295, "symmetry": "B1g", "relative_intensity": null, "raman_active": true, "kinetic_energy": "O 100%"}, {"frequency_cm-1": 308, "symmetry": "B2g", "relative_intensity": null, "raman_active": true, "kinetic_energy": "O 100%"}, {"frequency_cm-1": 309, "symmetry": "B2u (∥ b)", "relative_intensity": 58, "raman_active": false, "kinetic_energy": "Zn 38%, Ga 31%, O 30%"}, {"frequency_cm-1": 324, "symmetry": "B3u (∥ a)", "relative_intensity": 32, "raman_active": false, "kinetic_energy": "Ga 50%, Zn 30%, O 19%"}, {"frequency_cm-1": 329, "symmetry": "B1g", "relative_intensity": null, "raman_active": true, "kinetic_energy": "O 100%", "motion": "stretches Ga–O"}, {"frequency_cm-1": 331, "symmetry": "B3g", "relative_intensity": null, "raman_active": true, "kinetic_energy": "O 100%", "motion": "stretches Ga–O"}, {"frequency_cm-1": 331, "symmetry": "Ag", "relative_intensity": null, "raman_active": true, "kinetic_energy": "O 97%"}, {"frequency_cm-1": 334, "symmetry": "B1u (∥ c)", "relative_intensity": 5, "raman_active": false, "kinetic_energy": "Ga 52%, Zn 43%"}, {"frequency_cm-1": 335, "symmetry": "B3u (∥ a)", "relative_intensity": 100, "raman_active": false, "kinetic_energy": "O 56%, Ga 35%"}, {"frequency_cm-1": 339, "symmetry": "B1u (∥ c)", "relative_intensity": 53, "raman_active": false, "kinetic_energy": "Ga 50%, O 29%, Zn 21%"}, {"frequency_cm-1": 380, "symmetry": "B2u (∥ b)", "relative_intensity": 86, "raman_active": false, "kinetic_energy": "O 52%, Ga 44%", "motion": "stretches Ga–O"}, {"frequency_cm-1": 381, "symmetry": "B1u (∥ c)", "relative_intensity": 70, "raman_active": false, "kinetic_energy": "Ga 55%, O 43%"}, {"frequency_cm-1": 397, "symmetry": "B3u (∥ a)", "relative_intensity": 0, "raman_active": false, "kinetic_energy": "O 96%"}, {"frequency_cm-1": 399, "symmetry": "Au", "relative_intensity": null, "raman_active": false, "kinetic_energy": "O 95%"}, {"frequency_cm-1": 447, "symmetry": "B2u (∥ b)", "relative_intensity": 5, "raman_active": false, "kinetic_energy": "O 89%", "motion": "stretches Ga–O"}, {"frequency_cm-1": 454, "symmetry": "B2g", "relative_intensity": null, "raman_active": true, "kinetic_energy": "O 87%", "motion": "stretches Ga–O"}, {"frequency_cm-1": 484, "symmetry": "Ag", "relative_intensity": null, "raman_active": true, "kinetic_energy": "O 88%", "motion": "stretches Ga–O"}, {"frequency_cm-1": 488, "symmetry": "B3g", "relative_intensity": null, "raman_active": true, "kinetic_energy": "O 86%", "motion": "stretches Ga–O"}, {"frequency_cm-1": 517, "symmetry": "Au", "relative_intensity": null, "raman_active": false, "kinetic_energy": "O 99%"}, {"frequency_cm-1": 533, "symmetry": "B1u (∥ c)", "relative_intensity": 0, "raman_active": false, "kinetic_energy": "O 98%"}, {"frequency_cm-1": 534, "symmetry": "B3u (∥ a)", "relative_intensity": 62, "raman_active": false, "kinetic_energy": "O 91%", "motion": "stretches Ga–O"}, {"frequency_cm-1": 567, "symmetry": "B1u (∥ c)", "relative_intensity": 64, "raman_active": false, "kinetic_energy": "O 91%", "motion": "stretches Ga–O"}, {"frequency_cm-1": 570, "symmetry": "B2g", "relative_intensity": null, "raman_active": true, "kinetic_energy": "O 98%"}, {"frequency_cm-1": 596, "symmetry": "Ag", "relative_intensity": null, "raman_active": true, "kinetic_energy": "O 97%", "motion": "stretches Ga–O"}, {"frequency_cm-1": 598, "symmetry": "B2u (∥ b)", "relative_intensity": 51, "raman_active": false, "kinetic_energy": "O 90%", "motion": "stretches Ga–O"}, {"frequency_cm-1": 623, "symmetry": "B3g", "relative_intensity": null, "raman_active": true, "kinetic_energy": "O 96%", "motion": "stretches Ga–O"}, {"frequency_cm-1": 701, "symmetry": "B1u (∥ c)", "relative_intensity": 3, "raman_active": false, "kinetic_energy": "O 99%", "motion": "stretches Ga–O"}, {"frequency_cm-1": 722, "symmetry": "Ag", "relative_intensity": null, "raman_active": true, "kinetic_energy": "O 100%", "motion": "stretches Ga–O"}]}, "ground_state": {"method": "r²SCAN", "program": "dft", "energy_above_hull_meV_per_atom": 57, "magnetic_order": "none"}, "notes_on_the_results": {"notes": ["The second strongest line, at 380 cm⁻¹, is 86% as strong as the strongest, so a small error could make them change places.", "The Born charges, as means over directions and each element's atoms, are 2.29 for Zn, 3.13 for Ga and −2.14 for O. A line's dipole needn't follow from the mean Born charges, since their principal values run from −2.70 to −1.77 for O.", "The remaining notes are on the crystal's structure and ground state.", "The crystal lies 57 meV per atom above another structure of this formula, one from the Materials Project in space group Fd-3m."]}, "run_times": {"this_property": ["r²SCAN DFPT Γ-point phonons, permittivity and Born charges with their ground state (14 atoms, 5×5×5 k-mesh, further k-points of its own for the field's response): 43 s on 16 vCPUs (AMD EPYC)."]}}